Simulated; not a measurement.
{"series": "direct exchange between the top two layers, as the dopant changes (crystal: Si; face: (001)-2×1; cover: none; strain: strained by +1.5% in its plane)", "what_changes": "the dopant", "about": "These values are gathered from the members' own records, and the series may have further members that aren't given here. A pair of members is compared in the methods that have both. The methods disagree on it if two put it in opposite orders, each by more than any stated margin, and it's otherwise too close to tell if one is within that margin. Signs are counted likewise. A percentage is null where the mean size is within the margin. Agreement between methods doesn't show that they're right.", "quantities": [{"quantity": "the barrier from the lowest earlier minimum on the surface to the saddle, in eV", "methods_and_checks": ["Plane-wave PAW DFT on slabs in the DFT code, with no zero-point terms. A learned potential proposed the structures, r²SCAN+rVV10 converged them, and any other method is a single point on those. This sort of step hasn't been checked against measurements. Where 17 of our saddles' energies from the gas were set against experiments, mostly for small molecules on silicon and metals, r²SCAN+rVV10 was off by 0.38 eV on average (70% of their mean size), and too low in 16. On the same structures the error was 0.30 eV (55%) in rev-vdW-DF2, 0.28 eV (51%) in RPBE. RPBE has no dispersion term, so can put a state that dispersion binds, as it does a large adsorbed molecule, far too high. The methods' agreement is therefore also counted without it."], "members": [{"member": "Al", "note": "Its own record lists a doubt. In one of its states a bare dimer is flat, and the methods disagree on what that costs.", "r²SCAN+rVV10": 1.69, "HSE06-D3(BJ)": 1.84, "rev-vdW-DF2": 1.43, "RPBE": 1.4}, {"member": "As", "note": "Its own record lists a doubt. In one of its states a bare dimer is flat, and the methods disagree on what that costs. The program warned of one of its states in HSE06-D3(BJ).", "r²SCAN+rVV10": 1.12, "HSE06-D3(BJ)": 1.23, "rev-vdW-DF2": 1.13, "RPBE": 1.17}, {"member": "Bi", "note": "Its own record lists a doubt. In one of its states a bare dimer is flat, and the methods disagree on what that costs.", "r²SCAN+rVV10": 0.85, "HSE06-D3(BJ)": 0.92, "rev-vdW-DF2": 0.81, "RPBE": 0.74}, {"member": "C", "note": "Its own record lists a doubt.", "r²SCAN+rVV10": 1.52, "HSE06-D3(BJ)": 1.68, "rev-vdW-DF2": 1.54, "RPBE": 1.63}, {"member": "Ga", "note": "Its own record lists a doubt. In one of its states a bare dimer is flat, and the methods disagree on what that costs.", "r²SCAN+rVV10": 1.54, "HSE06-D3(BJ)": 1.64, "rev-vdW-DF2": 1.25, "RPBE": 1.14}, {"member": "Ge", "note": "Its own record lists a doubt. In one of its states a bare dimer is flat, and the methods disagree on what that costs.", "r²SCAN+rVV10": 1.8, "HSE06-D3(BJ)": 1.91, "rev-vdW-DF2": 1.58, "RPBE": 1.68}, {"member": "In", "r²SCAN+rVV10": 1.23, "HSE06-D3(BJ)": 1.34, "rev-vdW-DF2": 0.96, "RPBE": 0.87}, {"member": "P", "note": "Its own record lists a doubt. In one of its states a bare dimer is flat, and the methods disagree on what that costs. The program warned of one of its states in HSE06-D3(BJ).", "r²SCAN+rVV10": 1.47, "HSE06-D3(BJ)": 1.63, "rev-vdW-DF2": 1.41, "RPBE": 1.35}, {"member": "Sb", "note": "Its own record lists a doubt. In one of its states a bare dimer is flat, and the methods disagree on what that costs. The program warned of one of its states in HSE06-D3(BJ).", "r²SCAN+rVV10": 1.02, "HSE06-D3(BJ)": 1.22, "rev-vdW-DF2": 0.88, "RPBE": 0.89}, {"member": "Sn", "note": "Its own record lists a doubt. In one of its states a bare dimer is flat, and the methods disagree on what that costs.", "r²SCAN+rVV10": 1.29, "HSE06-D3(BJ)": 1.34, "rev-vdW-DF2": 0.99, "RPBE": 1.01}], "agreement": {"margin": 0.03, "all methods but RPBE": {"on_each_member's_sign": {"agree": 10, "disagree": 0}, "on_each_pair's_order": {"agree": 37, "disagree": 4, "too_close_to_tell": 4}}, "all methods": {"on_each_member's_sign": {"agree": 10, "disagree": 0}, "on_each_pair's_order": {"agree": 35, "disagree": 4, "too_close_to_tell": 6}}, "HSE06-D3(BJ) against r²SCAN+rVV10": {"on_each_member's_sign": {"agree": 10, "disagree": 0}, "on_each_pair's_order": {"agree": 41, "disagree": 0, "too_close_to_tell": 4}, "mean_difference": 0.122, "mean_absolute_difference_as_percent_of_the_mean_size": 9.0, "mean_absolute_difference_in_changes_between_members_as_percent_of_their_mean_size": 14.6}, "rev-vdW-DF2 against r²SCAN+rVV10": {"on_each_member's_sign": {"agree": 10, "disagree": 0}, "on_each_pair's_order": {"agree": 38, "disagree": 4, "too_close_to_tell": 3}, "mean_difference": -0.155, "mean_absolute_difference_as_percent_of_the_mean_size": 11.9, "mean_absolute_difference_in_changes_between_members_as_percent_of_their_mean_size": 41.5}, "RPBE against r²SCAN+rVV10": {"on_each_member's_sign": {"agree": 10, "disagree": 0}, "on_each_pair's_order": {"agree": 38, "disagree": 4, "too_close_to_tell": 3}, "mean_difference": -0.165, "mean_absolute_difference_as_percent_of_the_mean_size": 14.6, "mean_absolute_difference_in_changes_between_members_as_percent_of_their_mean_size": 54.0}}}, {"quantity": "the largest rise on the whole way from the reactants to the products, any desorption included, in eV", "methods_and_checks": ["Plane-wave PAW DFT on slabs in the DFT code, with no zero-point terms. A learned potential proposed the structures, r²SCAN+rVV10 converged them, and any other method is a single point on those. This sort of step hasn't been checked against measurements. Where 17 of our saddles' energies from the gas were set against experiments, mostly for small molecules on silicon and metals, r²SCAN+rVV10 was off by 0.38 eV on average (70% of their mean size), and too low in 16. On the same structures the error was 0.30 eV (55%) in rev-vdW-DF2, 0.28 eV (51%) in RPBE. RPBE has no dispersion term, so can put a state that dispersion binds, as it does a large adsorbed molecule, far too high. The methods' agreement is therefore also counted without it."], "members": [{"member": "Al", "note": "Its own record lists a doubt. In one of its states a bare dimer is flat, and the methods disagree on what that costs.", "r²SCAN+rVV10": 1.69, "HSE06-D3(BJ)": 1.84, "rev-vdW-DF2": 1.43, "RPBE": 1.4}, {"member": "As", "note": "Its own record lists a doubt. In one of its states a bare dimer is flat, and the methods disagree on what that costs. The program warned of one of its states in HSE06-D3(BJ).", "r²SCAN+rVV10": 1.12, "HSE06-D3(BJ)": 1.23, "rev-vdW-DF2": 1.13, "RPBE": 1.17}, {"member": "Bi", "note": "Its own record lists a doubt. In one of its states a bare dimer is flat, and the methods disagree on what that costs.", "r²SCAN+rVV10": 0.85, "HSE06-D3(BJ)": 0.92, "rev-vdW-DF2": 0.81, "RPBE": 0.74}, {"member": "C", "note": "Its own record lists a doubt.", "r²SCAN+rVV10": 1.52, "HSE06-D3(BJ)": 1.68, "rev-vdW-DF2": 1.54, "RPBE": 1.63}, {"member": "Ga", "note": "Its own record lists a doubt. In one of its states a bare dimer is flat, and the methods disagree on what that costs.", "r²SCAN+rVV10": 1.54, "HSE06-D3(BJ)": 1.64, "rev-vdW-DF2": 1.25, "RPBE": 1.14}, {"member": "Ge", "note": "Its own record lists a doubt. In one of its states a bare dimer is flat, and the methods disagree on what that costs.", "r²SCAN+rVV10": 1.8, "HSE06-D3(BJ)": 1.91, "rev-vdW-DF2": 1.58, "RPBE": 1.68}, {"member": "In", "r²SCAN+rVV10": 1.23, "HSE06-D3(BJ)": 1.34, "rev-vdW-DF2": 0.96, "RPBE": 0.87}, {"member": "P", "note": "Its own record lists a doubt. In one of its states a bare dimer is flat, and the methods disagree on what that costs. The program warned of one of its states in HSE06-D3(BJ).", "r²SCAN+rVV10": 1.47, "HSE06-D3(BJ)": 1.63, "rev-vdW-DF2": 1.41, "RPBE": 1.35}, {"member": "Sb", "note": "Its own record lists a doubt. In one of its states a bare dimer is flat, and the methods disagree on what that costs. The program warned of one of its states in HSE06-D3(BJ).", "r²SCAN+rVV10": 1.02, "HSE06-D3(BJ)": 1.22, "rev-vdW-DF2": 0.88, "RPBE": 0.89}, {"member": "Sn", "note": "Its own record lists a doubt. In one of its states a bare dimer is flat, and the methods disagree on what that costs.", "r²SCAN+rVV10": 1.29, "HSE06-D3(BJ)": 1.34, "rev-vdW-DF2": 0.99, "RPBE": 1.01}], "agreement": {"margin": 0.03, "all methods but RPBE": {"on_each_member's_sign": {"agree": 10, "disagree": 0}, "on_each_pair's_order": {"agree": 37, "disagree": 4, "too_close_to_tell": 4}}, "all methods": {"on_each_member's_sign": {"agree": 10, "disagree": 0}, "on_each_pair's_order": {"agree": 35, "disagree": 4, "too_close_to_tell": 6}}, "HSE06-D3(BJ) against r²SCAN+rVV10": {"on_each_member's_sign": {"agree": 10, "disagree": 0}, "on_each_pair's_order": {"agree": 41, "disagree": 0, "too_close_to_tell": 4}, "mean_difference": 0.122, "mean_absolute_difference_as_percent_of_the_mean_size": 9.0, "mean_absolute_difference_in_changes_between_members_as_percent_of_their_mean_size": 14.6}, "rev-vdW-DF2 against r²SCAN+rVV10": {"on_each_member's_sign": {"agree": 10, "disagree": 0}, "on_each_pair's_order": {"agree": 38, "disagree": 4, "too_close_to_tell": 3}, "mean_difference": -0.155, "mean_absolute_difference_as_percent_of_the_mean_size": 11.9, "mean_absolute_difference_in_changes_between_members_as_percent_of_their_mean_size": 41.5}, "RPBE against r²SCAN+rVV10": {"on_each_member's_sign": {"agree": 10, "disagree": 0}, "on_each_pair's_order": {"agree": 38, "disagree": 4, "too_close_to_tell": 3}, "mean_difference": -0.165, "mean_absolute_difference_as_percent_of_the_mean_size": 14.6, "mean_absolute_difference_in_changes_between_members_as_percent_of_their_mean_size": 54.0}}}, {"quantity": "the reaction energy, in eV"}]}